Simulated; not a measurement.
{"formula": "SrUO4", "space_group": "R-3m", "property": "quasiparticle band gap", "method": {"name": "G₀W₀ from r²SCAN with the DFT code's correction for the incomplete basis, without phonons or spin–orbit coupling, but for the values that name the coupling", "program": "The DFT code, with the basis correction from", "known_error": "In our tests on 2 compounds of Ce, G₀W₀ from r²SCAN with the basis correction and the self-energy's diagonal alone was 0.5 eV (382%) wider than the one measured band gap, of 0.13 eV. It lay 0.07 eV below one measured optical gap (2%), which an exciton can lower. Spin–orbit coupling was included in those tests. No compound of uranium was in those tests."}, "notes": ["For the gap with spin–orbit coupling, each band edge is moved as the coupling moves it in r²SCAN.", "Excitons absorb light below this gap: by some tens of meV in a covalent semiconductor, by up to several tenths of an eV in an oxide, and by 1 to 4 eV where molecular ions or separate groups, such as NO₂⁻ or VO₄³⁻, hold them.", "Coordinates of k are in the reciprocal axes of the conventional cell."], "values": {"band_gap_eV": 3.22, "gap_type": "indirect", "valence_top_at": "near k = (0.2, 0, 0.93)", "conduction_bottom_at": "zone-boundary point k = (0.5, 0, 0.5)", "least_direct_gap_eV": 3.52, "least_direct_gap_at": "near k = (0.21, 0.07, 1)", "numerical_error_eV": 0.25, "quasiparticle_weight_at_valence_top": 0.72, "quasiparticle_weight_at_conduction_bottom": 0.68, "gap_between_the_same_states_in_r²SCAN_eV": 2.3, "gap_between_the_same_states_with_bare_exchange_eV": 16.2, "band_gap_with_spin_orbit_eV": 3.07, "least_direct_gap_with_spin_orbit_eV": 3.3}, "structure": {"cell": {"a": 3.921, "c": 18.556}, "sites": [["Sr", "3a", 0, 0, 0], ["U", "3b", 0, 0, 0.5], ["O", "6c", 0, 0, 0.1402], ["O", "6c", 0, 0, 0.3938]], "relaxed_in": "r²SCAN", "starting_structure": "a calculated one from the Materials Project"}, "ground_state": {"method": "r²SCAN", "program": "dft", "energy_above_hull_meV_per_atom": 0, "band_gap_eV": 2.3, "band_gap_with_spin_orbit_eV": 2.14, "magnetic_order": "none"}, "notes_on_the_results": {"notes": ["On 128 k-points, with the screening and the empty bands cut off at 100 eV, G₀W₀'s gap is an unconverged 3.73 eV between the final edge states. Extrapolating the mesh, from 32 and 128 points, changes that by −0.01 eV. The DFT code's own correction for the incomplete basis, taken from two further runs on that finer mesh, one without it and one with it and with the program's own choice of bands and screening cutoff, changes it by −0.49 eV. An edge lies between the mesh's points, where the correction is interpolated. The numerical error is about ±0.25 eV, mostly from the basis. The basis's share of that error isn't measured for this crystal, but is taken as 40% of the correction, and at least 0.25 eV.", "The compact f levels of uranium converge very slowly with the basis in GW, so where they form a band edge, the gap rests on the DFT code's correction for that basis, and may be off by a few tenths of an eV. Its accuracy isn't established for uranium, where the error may be larger.", "An empty f level of uranium may form the conduction bottom.", "As is usual, this G₀W₀ takes only the self-energy's diagonal, and linearises the quasiparticle equation. The weights Z are from the runs without the basis correction.", "The DFT code gives the quasiparticle levels and their correction for the basis, and our own scripts extrapolate them in k-points and interpolate them onto a denser mesh of k-points."]}, "run_times": {"this_property": ["G₀W₀@r²SCAN quasiparticle energies with their ground state, 2 runs (6 atoms, 211 bands, 100 eV screening cutoff): 10 s (32 k-points) and 38 s (128 k-points) on 4 vCPUs.", "r²SCAN single point with band energies, 2 runs (6 atoms, 108 k-points): 4 s (bands at 16 k-points) and 4 s (bands at 3 k-points) on 4 vCPUs (AMD EPYC).", "G₀W₀@r²SCAN quasiparticle energies without the basis correction, with their ground state (6 atoms, 128 k-points, 211 bands, 100 eV screening cutoff): 44 s on 4 vCPUs (Intel Xeon).", "G₀W₀@r²SCAN quasiparticle energies with the basis correction, with their ground state (6 atoms, 128 k-points, 164 bands, 100 eV screening cutoff): 51 s on 4 vCPUs (Intel Xeon).", "r²SCAN+SOC single point with band energies (6 atoms, 108 k-points, with a search for the band edges over many further k-points): 8 s on 16 vCPUs (Intel Xeon).", "Together these used 12 vCPU-minutes."]}}